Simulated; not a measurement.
{"formula": "AgBiIn4S8", "space_group": "R3m", "property": "Seebeck coefficient against doping and temperature", "of": {"carriers": "electrons"}, "method": {"name": "Boltzmann equation at a constant relaxation time, on HSE06's bands with spin–orbit coupling, as our own script fitted them to its levels and r²SCAN's", "program": "The DFT code and BoltzTraP2 26.3.1", "known_error": "In our tests on 16 doped crystals with gaps under 1 eV in r²SCAN, it missed 66 measured coefficients by 20 μV/K in the median, and nine in ten by under 70."}, "notes": ["BoltzTraP2 interpolated the bands from 233 k-points that symmetry leaves distinct, and misses further points near the edges by about 1 meV.", "Each mass is that of one parabolic band with as many electrons and the same conductivity or Seebeck coefficient. Those are of the electrons alone, and count the undoped crystal's own among them.", "The values without an axis are for grains of all orientations side by side.", "While one sign of carrier conducts, the coefficient depends on how the relaxation time changes with energy, and not on its length. The second set of values has scattering in proportion to the density of states, which in doped crystals missed measurements by more, nearly always falling short, and sometimes had the wrong sign.", "The highest power factor is sought among the dopings of 10¹⁷ to 10²¹ per cm³ that give the coefficient the carriers' own sign, and leave the Fermi level within 0.5 eV of the gap.", "Doping only moves the Fermi level in the static crystal's bands, which is crude at 10²¹ per cm³. Phonon drag and polarons are left out, and whether the crystal can be so doped or so heated isn't calculated.", "The remaining notes are on the crystal's structure and ground state.", "r²SCAN puts Cu's and Ag's filled d levels too high, so such a compound's gap is typically 0.6 to 1.1 eV too narrow, and can close."], "caution": "Some of these results are doubtful; see the notes after them.", "structure": {"cell": {"a": 7.782, "c": 19.203}, "sites": [["Ag", "3a", 0, 0, 0], ["Bi", "3a", 0, 0, 0.3663], ["In", "3a", 0, 0, 0.7494], ["In", "9b", 0.1595, 0.8405, 0.2069], ["S", "3a", 0, 0, 0.1308], ["S", "3a", 0, 0, 0.6152], ["S", "9b", 0.1611, 0.8389, 0.4648], ["S", "9b", 0.1732, 0.8268, 0.9487]], "relaxed_in": "r²SCAN", "starting_structure": "a calculated one from the Alexandria database"}, "values": {"net_doping_per_cm3": [1e+18, 1e+19, 1e+20, 1e+21], "seebeck_coefficient_microvolt_per_K": {"300 K": [-284, -113, -28, null], "600 K": [-369, -185, -56, null], "900 K": [-295, -230, -83, null]}, "seebeck_coefficient_with_scattering_by_density_of_states_microvolt_per_K": {"300 K": [-236, -79, -12, null], "600 K": [-321, -140, -26, null], "900 K": [-312, -182, -42, null]}, "seebeck_coefficient_by_axis_microvolt_per_K": {"a": {"300 K": [-283, -113, -28, null], "600 K": [-369, -184, -56, null], "900 K": [-304, -229, -82, null]}, "c": {"300 K": [-284, -114, -29, null], "600 K": [-369, -186, -58, null], "900 K": [-280, -231, -85, null]}}, "conductivity_over_relaxation_time_1e18_per_ohm_m_s": {"300 K": [0.14, 1.4, 12, null], "600 K": [0.14, 1.4, 12, null], "900 K": [0.29, 1.3, 11, null]}, "conductivity_over_relaxation_time_by_axis_1e18_per_ohm_m_s": {"a": {"300 K": [0.13, 1.3, 11, null], "600 K": [0.13, 1.3, 11, null], "900 K": [0.27, 1.2, 10, null]}, "c": {"300 K": [0.16, 1.6, 14, null], "600 K": [0.16, 1.5, 13, null], "900 K": [0.33, 1.5, 13, null]}}, "undoped_seebeck_coefficient_microvolt_per_K": {"600 K": -376, "900 K": -263}, "undoped_seebeck_coefficient_with_scattering_by_density_of_states_microvolt_per_K": {"600 K": -512, "900 K": -338}, "undoped_seebeck_coefficient_by_axis_microvolt_per_K": {"a": {"600 K": -403, "900 K": -280}, "c": {"600 K": -335, "900 K": -236}}, "undoped_conductivity_over_relaxation_time_1e18_per_ohm_m_s": {"600 K": 0.017, "900 K": 0.22}, "undoped_conductivity_over_relaxation_time_by_axis_1e18_per_ohm_m_s": {"a": {"600 K": 0.015, "900 K": 0.2}, "c": {"600 K": 0.019, "900 K": 0.26}}, "undoped_carriers_of_each_sign_per_cm3": {"600 K": 1e+17, "900 K": 1.5e+18}, "fermi_level_above_the_conduction_band_bottom_eV": {"300 K": [-0.02, 0.08, 0.37, null], "600 K": [-0.09, 0.05, 0.36, null], "900 K": [-0.13, 0.01, 0.35, null]}, "conductivity_mass_in_electron_masses": {"300 K": [0.2, 0.2, 0.24, null], "600 K": [0.2, 0.21, 0.24, null], "900 K": [0.21, 0.22, 0.25, null]}, "seebeck_mass_in_electron_masses": {"300 K": [0.19, 0.19, 0.2, null], "600 K": [0.19, 0.2, 0.21, null], "900 K": [0.2, 0.2, 0.21, null]}, "highest_power_factor_over_relaxation_time_1e10_W_per_m_K2_s": {"300 K": 1.8, "600 K": 4.9, "900 K": 8.8}, "doping_at_that_power_factor_per_cm3": {"300 K": 8e+18, "600 K": 2e+19, "900 K": 4e+19}, "seebeck_coefficient_at_that_power_factor_microvolt_per_K": {"300 K": -130, "600 K": -136, "900 K": -138}, "gap_of_these_bands_eV": 0.66}, "ground_state": {"method": "r²SCAN", "program": "dft", "energy_above_hull_meV_per_atom": 22, "magnetic_order": "none"}, "notes_on_the_results": {"notes": ["The bands are r²SCAN's, corrected by a fit to HSE06's own levels at 34 k-points. Near the edges the fit misses a point that is left out of it by about 3 meV, on average.", "The bands have a gap of 0.66 eV, against a gap of 0.33 eV in r²SCAN with spin–orbit coupling.", "Within 0.3 eV of their bottom, the conduction bands have minima at Γ (one valley).", "The undoped crystal's own electrons and holes change the coefficient by 10 μV/K or more up to 10¹⁸ per cm³ at 900 K, and the second set's often at heavier doping and lower temperature too. Those values hang on the gap, and on giving electrons and holes the same relaxation time.", "The undoped values hang on the gap, and the coefficient above all on the assumption that electrons and holes have the same relaxation time. At 300 K the gap is too wide for the sums to give them.", "A null Seebeck coefficient at one doping is where the Fermi level would lie over 0.5 eV beyond the gap, which wasn't calculated."]}, "run_times": {"this_property": ["r²SCAN+SOC single point with band energies, 7 runs (14 atoms, 4×4×4 k-mesh): from 14 s (bands at 4 k-points) to 55 s (bands at 106 k-points) on 16 vCPUs, summing to 3.7 min.", "Gaussian-process model of a hybrid's correction to the bands, 3 runs: 2 s each on 4 vCPUs (AMD EPYC), summing to 6 s.", "HSE06+SOC single point with band energies, 2 runs (14 atoms, 16 k-points, light settings): 4.9 min (bands at 12 k-points) and 13 min (bands at 18 k-points) on 16 vCPUs.", "BoltzTraP2, band interpolation and Boltzmann transport (14 atoms, 18 bands, 233 irreducible k-points): 8 s on 4 vCPUs (AMD EPYC).", "BoltzTraP2, band interpolation and search for valleys (14 atoms, 18 bands, 233 irreducible k-points): 4 s on 4 vCPUs (AMD EPYC).", "Together these used 5.7 vCPU-hours."]}}